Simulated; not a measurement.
{"formula": "Ba6Au2Ga", "space_group": "Fmmm", "property": "relaxed structure and formation energy", "method": {"name": "r²SCAN+rVV10", "program": "dft", "known_error": "On layered crystals in our tests, it missed measured formation enthalpies by 0.08 eV per atom and volumes by 1.9% on average. Its competing phases and elements may have used any of our builds. Put on one zero, their energies agreed within 0.13 meV per atom in nine of ten, but about one magnetic run in fifty ended in another state."}, "notes": ["A learned potential took the relaxation's first steps, and DFT finished it. No distortion of lower symmetry was looked for, except any that an order of spins or orbitals brings, so the crystal may be unstable against one.", "In our tests the cohesive energies of 22 transition metals missed by 0.4 eV per atom on average, and a compound carries its elements' errors in proportion.", "The states at the Fermi level are averaged over about 0.1 eV.", "A label such as Ba1 counts that element's sites, in the structure's order.", "The formation energy is relative to bcc Ba, fcc Au and α-Ga.", "Our list of phases has no other structure of this formula, so none was compared."], "structure": {"cell": {"a": 5.737, "b": 15.253, "c": 17.137}, "sites": [["Ba", "8h", 0, 0.3746, 0], ["Ba", "16m", 0, 0.122, 0.1683], ["Au", "8i", 0, 0, 0.3377], ["Ga", "4a", 0, 0, 0]], "relaxed_in": "r²SCAN+rVV10", "before_relaxation": {"source": "a calculated one from the Alexandria database", "space_group": "Fmmm", "cell": {"a": 5.841, "b": 15.18, "c": 17.472}, "sites": [["Ba", "8h", 0, 0.3729, 0], ["Ba", "16m", 0, 0.1245, 0.1675], ["Au", "8i", 0, 0, 0.3374], ["Ga", "4a", 0, 0, 0]]}}, "values": {"formation_energy_eV_per_atom": -0.467, "energy_above_hull_meV_per_atom": 0, "cohesive_energy_eV_per_atom": 3.14, "band_gap_eV": 0.0, "states_at_fermi_level_per_eV_per_atom": 0.73, "unenhanced_sommerfeld_coefficient_mJ_per_K2_per_mol_of_atoms": 1.72, "density_g_per_cm3": 5.7, "volume_Å3_per_atom": 41.66, "magnetic_order": "antiferromagnetic", "kind_of_order_is_decided_in_this_method": false, "net_moment_μB_per_formula_unit": 0.0, "formation_energy_with_spin_orbit_eV_per_atom": -0.463, "band_gap_with_spin_orbit_eV": 0.0, "states_at_fermi_level_with_spin_orbit_per_eV_per_atom": 0.76, "dimensions_of_bonding": 2, "is_polar": false, "nearest_neighbours_Å": {"Ba–Au": 3.38, "Ba–Ga": 3.43}, "neighbours": {"Ba1": "2 Au at 3.38 Å, 2 Ga at 3.45 Å and 5 Ba (1 at 3.83 and 4 at 4.07 Å)", "Ba2": "3 Au (2 at 3.42 and 1 at 3.45 Å), 1 Ga at 3.43 Å and 5 Ba (1 at 3.72, 2 at 4.01 and 2 at 4.07 Å)", "Au": "8 Ba (2 at 3.38, 4 at 3.42 and 2 at 3.45 Å) [cube]", "Ga": "8 Ba (4 at 3.43 and 4 at 3.45 Å) [cube]"}, "shortest_distances_of_other_pairs_Å": {"Au–Ga": 4.0}, "lowest_mixture_of_other_formulas": [{"formula": "Ba3Au", "space_group": "P6_322", "share_of_atoms": 0.444, "formation_energy_eV_per_atom": -0.397, "structure_is_from": "our own calculations"}, {"formula": "Ba3Ga2", "space_group": "C2/c", "share_of_atoms": 0.278, "formation_energy_eV_per_atom": -0.416, "structure_is_by_analogy": true}, {"formula": "Ba3Au2", "space_group": "R-3", "share_of_atoms": 0.278, "formation_energy_eV_per_atom": -0.629, "structure_is_from": "the Materials Project"}], "energy_above_that_mixture_meV_per_atom": -1}, "notes_on_the_results": {"notes": ["The values with spin–orbit coupling rest on a further run, with no atom moved and the spins started along c. All the others leave it out. The coupling's change in the states at the Fermi level is only rough, above all near a band's edge, since its tetrahedra aren't corrected for the bands' curvature.", "The hull is built from a list of measured and predicted phases of these elements, in the same method. Most of those were relaxed by a learned potential and then loosely by DFT, which in a few left the potential's cell as it was. Unlike the crystal, the competing phases and elements weren't searched for opposed orders of spins that no one atom holds, which could lower some of them.", "The strongest bonds, judged by their lengths, form layers, and the shortest contact between those is Ba–Ba at 4.76 Å.", "The relaxed crystal is itself among the listed phases, one from Alexandria.", "The magnetic order is undecided, since the lowest states are too close to rank with confidence. Each spin is spread over several atoms or lies between them. The spin density's absolute value adds up to 1.91 μB per formula unit, and the moments within atomic spheres, without their signs, to 0.40. The state that counts as parallel spins has a net moment of 0.02 μB per formula unit, though part of that state's own spin density is opposed, so that its absolute value adds up to 0.56. DFT often gives a metal weak moments that the real one lacks, so this one's may not be real."]}, "run_times": {"relaxation_and_ground_state": ["The learned potential PET-MAD, first guess at the structure, which DFT may not use (9 atoms): 12 s on 4 vCPUs (AMD EPYC).", "r²SCAN+rVV10 single point, 7 runs (9 atoms): from 11 s (81 k-points, light settings) to 55 s (81 k-points, spin-polarised, light settings) on 4 vCPUs (AMD EPYC), summing to 4.2 min.", "r²SCAN+rVV10 single point, 4 runs (spin-polarised, light settings): from 15 s (9 atoms, 96 k-points) to 25 s (18 atoms, 48 k-points) on 16 vCPUs (AMD EPYC), summing to 84 s.", "r²SCAN+rVV10 relaxation, 3 runs (9 atoms): from 21 s (324 k-points, 3 steps) to 58 s (160 k-points, spin-polarised, 5 steps) on 16 vCPUs (AMD EPYC), summing to 1.9 min.", "r²SCAN+rVV10 single point, 14 runs (spin-polarised): from 31 s (9 atoms, 48 k-points, light settings) to 11 min (18 atoms, 160 k-points) on 4 vCPUs (Intel Xeon), summing to 40 min.", "r²SCAN+rVV10 single point, 2 runs (18 atoms, 324 k-points, spin-polarised): 1.8 to 2.1 min each on 16 vCPUs (Intel Xeon).", "r²SCAN+rVV10 relaxation (18 atoms, 162 k-points, spin-polarised, 4 steps): 3.8 min on 16 vCPUs (Intel Xeon).", "r²SCAN+rVV10 single point with band energies (18 atoms, 162 k-points, bands at 82 k-points, spin-polarised): 3.5 min on 16 vCPUs (Intel Xeon).", "r²SCAN+rVV10 single point with density of states (18 atoms, 24 k-points, 192-point k-mesh for the density of states, spin-polarised): 2.4 min on 4 vCPUs (Intel Xeon).", "r²SCAN+rVV10+SOC single point with density of states, 3 runs (18 atoms, 24 k-points, 192-point k-mesh for the density of states): 20 to 25 min each on 16 vCPUs (Intel Xeon), summing to 67 min.", "Together these used 25 vCPU-hours."]}}